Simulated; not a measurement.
{"formula": "Fr2TlZrOF5", "space_group": "I4mm", "property": "band gap", "method": {"name": "HSE06, without phonons or spin–orbit coupling, but for the values that name the coupling", "program": "dft", "known_error": "In our tests on ten halides of Tl or Pb, HSE06 without spin–orbit coupling missed the measured gap by 0.3 eV on average, either way."}, "notes": ["HSE06's band edges were sought on its k-mesh, at points where the ground state's bands lie at or near their edges, and where its own levels pointed to a narrower gap. So a place that symmetry doesn't fix is usually taken from those bands, and is only rough.", "The change that spin–orbit coupling makes to the gap is from HSE06 made self-consistent with it.", "In our tests on five halides of Tl or Pb, HSE06's gap with the coupling was 0.4 to 1.0 eV narrower than the measured one.", "Coordinates of k are in the reciprocal axes of the conventional cell.", "The remaining notes are on the crystal's structure and ground state.", "Nearly all the compounds of Fr from which the hull is built are copies of like elements' compounds, so a missing competing phase is likelier than usual."], "structure": {"cell": {"a": 6.786, "c": 9.494}, "sites": [["Fr", "4b", 0, 0.5, 0], ["Tl", "2a", 0, 0, 0.23], ["Zr", "2a", 0, 0, 0.7671], ["O", "2a", 0, 0, 0.9666], ["F", "2a", 0, 0, 0.5411], ["F", "8c", 0.2141, 0.2141, 0.7444]], "relaxed_in": "r²SCAN", "starting_structure": "a guess, made by putting other elements into another crystal's structure, with its cell estimated from like compounds, by learned potentials and a fit to DFT's volumes"}, "values": {"band_gap_eV": 5.25, "gap_type": "indirect", "valence_top_at": "zone-boundary point k = (0.5, 0, 0.5)", "conduction_bottom_at": "near k = (0.25, 0.25, 0)", "least_direct_gap_eV": 5.63, "least_direct_gap_at": "zone-boundary point k = (0.5, 0, 0.5)", "band_gap_with_spin_orbit_eV": 5.05, "least_direct_gap_with_spin_orbit_eV": 5.26}, "ground_state": {"method": "r²SCAN", "program": "dft", "energy_above_hull_meV_per_atom": 16, "band_gap_eV": 4.52, "band_gap_with_spin_orbit_eV": 4.28, "magnetic_order": "none"}, "run_times": {"this_property": ["HSE06 single point with band energies, 2 runs (10 atoms): 10 s (16 k-points, bands at 3 k-points) and 14 s (3×3×3 k-mesh, bands at 4 k-points) on 16 vCPUs (Intel Xeon).", "HSE06+SOC single point with band energies (10 atoms, 16 k-points, bands at 3 k-points): 2.6 min on 32 vCPUs (Intel Xeon).", "Together these used 90 vCPU-minutes."]}}